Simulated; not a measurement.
{"formula": "Ir6Sn5B2", "space_group": "P-62m", "property": "pair of antisites", "of": {"defect": "B and Ir on each other's sites", "charge": 0}, "method": {"name": "r²SCAN supercell, relaxed in a fixed cell", "program": "dft", "known_error": "It wasn't checked against measurement; in our tests larger cells changed it by up to 0.52 eV, and may change it by more where the two atoms aren't neighbours or leave their sites."}, "notes": ["Two nearby atoms of unlike elements, from among B, Ir and Sn, were exchanged in a supercell of 78 atoms that repeats every 11.2 Å, and all atoms were relaxed in the fixed cell.", "An element's sites are numbered in the order in which the structure lists them.", "The values leave out spin–orbit coupling."], "values": {"energy_to_exchange_two_nearby_atoms_eV": 2.86}, "structure": {"cell": {"a": 6.645, "c": 5.611}, "sites": [["Ir", "6i", 0.2536, 0, 0.2456], ["Sn", "2c", "1/3", "2/3", 0], ["Sn", "3g", 0.597, 0, 0.5], ["B", "1a", 0, 0, 0], ["B", "1b", 0, 0, 0.5]], "relaxed_in": "r²SCAN", "starting_structure": "a measured one from the Crystallography Open Database"}, "ground_state": {"method": "r²SCAN", "program": "dft", "energy_above_hull_meV_per_atom": 0, "magnetic_order": "none"}, "notes_on_the_results": {"notes": ["The cheapest pair that stays exchanged is B2–Ir (2.21 Å), whose exchange takes 2.86 eV.", "The mean distance to the atoms that were nearest to each site goes from 2.21 to 2.64 Å with Ir on B2's site (1 B and 5 Ir, which end at 1.85 to 3.06 Å) and from 2.19 to 1.90 Å with B on Ir's site (1 B and 1 Ir). Those atoms are each site's nearest before the swap, and needn't be so afterwards. The distances that shorten by 0.4 Å or more, to under 3.6 Å, are 1 B–Ir from 2.76 to 1.92 Å, 1 B–Ir from 2.81 to 2.26 Å, 1 Ir–Sn from 3.97 to 3.10 Å and 2 B–Ir from 4.01 to 3.52 Å. In all, 1 B and 1 Ir move by 0.8 to 1.1 Å.", "A learned potential (PET-OMat) gave DFT its first guesses, and found no other low minimum by pushing the atoms around this pair, leaving aside any in which it goes back. Also relaxed: B2–Sn2 (3.97 Å) from a pushed guess, 2.04 eV higher; B2–Sn2 (3.97 Å) from its first guess, 2.29 eV higher; Ir–Sn1 (4.93 Å), 3.36 eV higher; Ir–Sn1 (4.41 Å), 3.51 eV higher. Part of that comparison is only on the relaxation's coarser k-points. Ir–Sn1 (2.87 Å) and B2–Sn2 (2.68 Å) don't count, since on relaxing one of the two atoms goes back to its own site. Further pairs were relaxed only with that potential, which puts Ir–Sn2 (2.75 Å), Ir–Sn2 (2.69 Å), B2–Sn1 (4.75 Å) and 3 more higher, though it can misrank them."]}, "run_times": {"this_property": ["The learned potential PET-OMat, relaxations of a supercell with an antisite pair, 2 runs (78 atoms): 49 s (3 defect positions) and 2.9 min (9 defect positions) on 16 vCPUs (AMD EPYC).", "r²SCAN relaxation in a fixed cell, 9 runs (78 atoms, 3×3×3 k-mesh): from 93 s (6 steps) to 7.3 min (17 steps) on 16 vCPUs (AMD EPYC), summing to 28 min.", "r²SCAN single point, 16 runs (78 atoms): from 84 s to 10 min (both of those: 3×3×3 k-mesh, spin-polarised) on 16 vCPUs (AMD EPYC), summing to 71 min.", "r²SCAN single point, 2 runs (13 atoms): 17 s (162 k-points) and 39 s (750 k-points) on 4 vCPUs (AMD EPYC).", "Together these used 28 vCPU-hours.", "Its runs, timed or not, include those on the perfect crystal."]}}